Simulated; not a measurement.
{"material": "amorphous SiO₂/largely crystalline HfO₂ with an oxide layer of 50% Ra and 50% Zr", "family": "dipole layers between amorphous silica and largely crystalline hafnia", "design": {"dopant": "Zr", "codopant": "Ra", "share": 50}, "added_cations_1e14_per_cm2": {"Ra": 3.63, "Zr": 3.63}, "method": "Learned potentials made this structure. NEP89 quenched the two films, and PET-MAD relaxed them, and then, with every mass set to 25 u, melted the middle of the stack at 5000 K, held it at 3200 K for 4.5 ps, cooled it to 1400 K in 9 ps and then to 100 K, and relaxed it. r²SCAN at 500 eV (PAW, Γ point, dipole correction) then relaxed it for up to 12 steps, towards 0.12 eV/Å. Atoms tagged 0 stayed where the potentials put them, and those tagged 2 moved as one body. The undoped stacks' and crystalline oxides' values were calculated beforehand in the DFT code, with the same PAW files. A threshold shift is the vacuum step of a blank, which is the same stack with a layer of HfO₂, less this stack's.", "check_against_measurements": "This method missed its check: for six elements, differences between mean shifts were 0.32 V off, where 0.25 was allowed and predicting no change gives 0.44. That supports a large change's direction, and not its size. The other quantities are unchecked. No measured shift was compared for Ra. No measured shift was compared for Zr.", "limits": "There is no silicon channel, gate metal or fixed charge, and the layer was put at the interface by hand. The potentials have no explicit long-range electrostatics. PET-MAD's energies favour large dipoles more than r²SCAN's do, so it probably exaggerates differences between layers. The slab's free faces can set its gap. The melt's height is fixed by an assumed volume for each oxide, which the added thickness mostly repeats.", "note": "This is one small glass. Its step scatters from glass to glass by 0.6 to 1.2 V, depending on the layer, so only the mean of many is a prediction. A state's shares are as the DFT code divides it among the atoms, and another division would give other shares.", "zero_of_the_shifts": "The blank only adds HfO₂ to HfO₂, which should shift nothing, yet its vacuum step lies 0.26 ± 0.05 V from that of the stack with no layer, for an unknown cause. So the zero of these shifts is unsure by about that much, and those from the blank were mostly more negative than the measured ones.", "threshold_shift_of_all_cells_V": {"mean": -0.737, "standard_error": 0.071, "cells": 128, "mean_from_the_stack_with_no_layer": -0.472}, "r2SCAN": {"vacuum_step_hafnia_less_silica_eV": -0.225, "slab_gap_eV": 3.632, "highest_filled_state_shares": {"O": 0.96, "Si": 0.0, "Hf": 0.04, "Ra": 0.0, "Zr": 0.0}, "lowest_empty_state_shares": {"O": 0.47, "Si": 0.02, "Hf": 0.15, "Ra": 0.03, "Zr": 0.33}, "threshold_shift_V": -1.774, "largest_force_left_eV_per_angstrom": 0.088, "dopants": {"Ra": {"effective_coordination_number": 6.56, "oxygen_bond_angstrom": 2.896, "share_of_its_oxygens_on_Si": 0.29, "share_of_its_oxygens_on_Hf": 0.71}, "Zr": {"effective_coordination_number": 5.1, "oxygen_bond_angstrom": 2.066, "share_of_its_oxygens_on_Si": 0.33, "share_of_its_oxygens_on_Hf": 0.56}}, "Si_O_Si_bridges": 44, "oxygens_on_one_Si": 8, "O_O_bonds": 0}, "HSE06_on_that_structure": {"vacuum_step_hafnia_less_silica_eV": -0.277, "slab_gap_eV": 4.667}, "structure_from_the_learned_potentials": {"cell_angstrom": [10.5, 10.5, 30.0], "elements": "O O O O Si O O Si O O O Si O O Si O O Si O O O O O O O O O O Si O Si O Si O O Si O Si O O O O Si O Si O O Si O O Si Si Si O O Si O O O O O Si Si O Si Si O Si Si Si O O O O O O O O O O O Hf Hf O Hf Hf O O O O O O O O O O O O O Hf O Hf O Hf O O O Hf O O O O Hf O O O O O Hf O Hf O Hf Hf Hf Hf Hf Hf Hf Hf O O O Hf Hf O O Hf O O O Hf O Hf Ra O Ra O Ra O Zr O Zr O O O O Zr O Ra Zr O O O", "tags": "10111101010011110011001101001001100010001001010101010111000000010100100111211111222121211122212122222212121112221111221211211111212212222222111211111111111111111111", "positions_angstrom": [[0.758, 1.714, 10.127], [8.316, 8.392, 5.557], [3.296, 3.654, 11.604], [9.288, 0.062, 13.697], [0.183, 9.807, 13.5], [6.468, 6.55, 13.87], [6.318, 6.711, 5.379], [4.517, 3.517, 10.519], [1.421, 1.264, 5.633], [6.537, 0.869, 10.388], [6.534, 1.057, 6.058], [5.37, 5.598, 6.07], [3.647, 7.417, 9.399], [4.349, 4.82, 9.539], [8.948, 7.593, 10.862], [0.529, 3.306, 12.098], [9.181, 1.003, 5.699], [1.27, 0.757, 8.93], [5.824, 2.944, 17.438], [8.692, 2.038, 11.484], [0.269, 9.429, 5.834], [5.67, 9.144, 5.866], [8.008, 7.547, 12.187], [1.839, 5.191, 13.334], [2.613, 5.385, 7.674], [2.613, 8.378, 11.524], [7.86, 4.992, 8.235], [8.038, 2.604, 7.416], [2.052, 3.712, 12.695], [3.978, 0.631, 5.834], [2.709, 4.539, 6.29], [8.986, 6.151, 10.17], [4.042, 8.283, 10.722], [3.137, 3.019, 6.587], [5.168, 0.045, 8.131], [8.206, 8.943, 8.458], [1.434, 9.766, 9.572], [0.126, 0.5, 6.216], [1.202, 4.577, 5.697], [2.591, 0.856, 8.003], [1.303, 10.332, 14.537], [9.595, 8.329, 7.879], [6.825, 8.054, 6.14], [5.252, 7.624, 11.598], [2.78, 1.459, 6.502], [6.024, 3.268, 11.231], [8.992, 4.563, 5.895], [6.446, 7.714, 12.744], [10.44, 6.802, 5.905], [6.725, 1.391, 13.042], [10.389, 5.257, 6.378], [1.205, 9.042, 10.984], [3.793, 6.082, 8.514], [0.022, 7.956, 10.969], [9.583, 3.649, 9.873], [7.033, 1.942, 11.542], [3.939, 5.173, 5.402], [8.042, 10.459, 7.892], [7.034, 8.044, 7.769], [0.086, 0.824, 7.829], [4.993, 6.322, 7.471], [9.786, 8.22, 6.264], [7.77, 4.099, 6.885], [8.207, 8.79, 10.039], [9.235, 4.966, 9.104], [5.109, 0.607, 9.642], [6.305, 4.276, 6.227], [5.329, 0.082, 6.508], [10.141, 2.609, 10.932], [7.97, 1.132, 6.78], [10.423, 5.112, 8.012], [4.394, 9.867, 10.464], [8.467, 2.768, 18.028], [9.647, 3.57, 21.005], [5.733, 7.117, 24.567], [0.253, 5.012, 18.458], [0.418, 7.621, 16.421], [8.018, 5.115, 19.77], [3.418, 2.18, 19.04], [3.518, 0.116, 16.183], [8.496, 1.866, 22.805], [1.776, 8.863, 24.193], [4.362, 0.114, 23.094], [2.862, 5.363, 18.229], [9.61, 3.616, 23.094], [6.517, 6.052, 20.722], [5.774, 5.361, 22.611], [0.583, 10.311, 17.106], [6.059, 0.795, 15.841], [7.096, 1.789, 19.866], [8.175, 7.112, 24.619], [2.923, 0.114, 24.618], [3.247, 5.364, 22.806], [10.084, 8.24, 18.803], [0.482, 7.116, 24.565], [2.436, 2.799, 16.764], [5.733, 3.613, 24.569], [0.525, 8.862, 22.608], [2.924, 3.613, 24.621], [1.775, 5.363, 24.193], [8.174, 0.113, 24.618], [7.028, 8.863, 24.195], [4.319, 0.144, 20.988], [1.776, 1.862, 24.194], [9.529, 7.066, 21.028], [0.524, 5.364, 22.607], [2.635, 7.724, 15.055], [1.698, 3.336, 18.574], [5.538, 5.36, 19.12], [3.246, 1.865, 22.805], [8.498, 8.863, 22.804], [8.495, 5.365, 22.803], [8.744, 8.768, 20.226], [0.378, 1.94, 18.995], [8.136, 8.478, 15.638], [9.774, 5.636, 14.758], [8.174, 3.615, 24.621], [5.774, 1.856, 22.611], [2.064, 9.282, 16.202], [0.523, 1.855, 22.609], [3.465, 5.322, 20.182], [4.501, 6.878, 20.937], [7.026, 1.862, 24.195], [4.142, 1.759, 17.162], [1.369, 6.778, 18.142], [9.463, 9.242, 17.078], [0.025, 5.344, 20.49], [7.129, 4.374, 18.13], [4.361, 3.615, 23.098], [5.109, 1.766, 20.32], [2.924, 7.113, 24.619], [5.774, 8.862, 22.611], [1.81, 4.148, 20.447], [9.612, 0.115, 23.092], [7.026, 5.364, 24.196], [3.246, 8.864, 22.804], [0.483, 3.616, 24.563], [4.362, 7.116, 23.094], [5.734, 0.115, 24.567], [0.482, 0.114, 24.565], [7.382, 5.694, 16.714], [9.15, 1.972, 20.006], [8.58, 0.517, 16.224], [9.612, 7.114, 23.092], [3.826, 0.535, 13.366], [8.051, 9.865, 18.488], [5.315, 8.319, 17.959], [2.356, 2.577, 13.779], [0.212, 2.322, 15.359], [4.289, 2.023, 9.809], [7.156, 1.168, 17.614], [4.539, 3.684, 20.959], [7.397, 0.034, 14.495], [1.643, 6.713, 20.139], [6.282, 9.153, 13.477], [0.067, 8.194, 13.6], [9.461, 0.099, 20.848], [1.032, 6.69, 14.427], [0.818, 10.201, 12.046], [1.913, 9.872, 20.292], [8.071, 6.545, 15.092], [6.989, 7.85, 20.085], [5.292, 0.538, 18.439], [2.647, 8.382, 17.995]]}, "structure_after_r2SCAN": {"cell_angstrom": [10.5, 10.5, 30.0], "elements": "O O O O Si O O Si O O O Si O O Si O O Si O O O O O O O O O O Si O Si O Si O O Si O Si O O O O Si O Si O O Si O O Si Si Si O O Si O O O O O Si Si O Si Si O Si Si Si O O O O O O O O O O O Hf Hf O Hf Hf O O O O O O O O O O O O O Hf O Hf O Hf O O O Hf O O O O Hf O O O O O Hf O Hf O Hf Hf Hf Hf Hf Hf Hf Hf O O O Hf Hf O O Hf O O O Hf O Hf Ra O Ra O Ra O Zr O Zr O O O O Zr O Ra Zr O O O", "tags": "10111101010011110011001101001001100010001001010101010111000000010100100111211111222121211122212122222212121112221111221211211111212212222222111211111111111111111111", "positions_angstrom": [[0.754, 1.719, 10.114], [8.316, 8.392, 5.557], [3.262, 3.635, 11.607], [9.22, 0.032, 13.738], [0.107, 9.766, 13.511], [6.422, 6.538, 13.842], [6.318, 6.711, 5.379], [4.488, 3.514, 10.534], [1.421, 1.264, 5.633], [6.516, 0.865, 10.383], [6.534, 1.057, 6.058], [5.37, 5.598, 6.07], [3.634, 7.429, 9.382], [4.334, 4.823, 9.544], [8.924, 7.59, 10.863], [0.506, 3.28, 12.098], [9.181, 1.003, 5.699], [1.27, 0.757, 8.93], [5.643, 2.943, 17.466], [8.664, 2.031, 11.444], [0.269, 9.429, 5.834], [5.67, 9.144, 5.866], [7.952, 7.56, 12.155], [1.781, 5.193, 13.303], [2.613, 5.385, 7.674], [2.586, 8.391, 11.52], [7.86, 4.992, 8.235], [8.038, 2.604, 7.416], [2.02, 3.692, 12.72], [3.978, 0.631, 5.834], [2.709, 4.539, 6.29], [8.967, 6.151, 10.161], [4.011, 8.297, 10.716], [3.137, 3.019, 6.587], [5.168, 0.045, 8.131], [8.206, 8.943, 8.458], [1.417, 9.768, 9.576], [0.126, 0.5, 6.216], [1.202, 4.577, 5.697], [2.591, 0.856, 8.003], [1.24, 10.268, 14.541], [9.595, 8.329, 7.879], [6.825, 8.054, 6.14], [5.212, 7.624, 11.582], [2.78, 1.459, 6.502], [6.004, 3.266, 11.218], [8.992, 4.563, 5.895], [6.402, 7.716, 12.737], [10.44, 6.802, 5.905], [6.702, 1.399, 13.043], [10.389, 5.257, 6.378], [1.169, 9.044, 10.991], [3.793, 6.082, 8.514], [0.005, 7.937, 10.937], [9.587, 3.649, 9.863], [7.006, 1.936, 11.545], [3.939, 5.173, 5.402], [8.042, 10.459, 7.892], [7.034, 8.044, 7.769], [0.086, 0.824, 7.829], [4.993, 6.322, 7.471], [9.786, 8.22, 6.264], [7.77, 4.099, 6.885], [8.211, 8.804, 10.033], [9.235, 4.966, 9.104], [5.088, 0.614, 9.646], [6.305, 4.276, 6.227], [5.329, 0.082, 6.508], [10.126, 2.602, 10.932], [7.97, 1.132, 6.78], [10.423, 5.112, 8.012], [4.364, 9.878, 10.459], [8.258, 2.762, 18.103], [9.444, 3.572, 21.083], [5.529, 7.123, 24.643], [0.055, 5.012, 18.546], [0.259, 7.626, 16.461], [7.807, 5.083, 19.838], [3.222, 2.155, 19.102], [3.382, 0.072, 16.279], [8.292, 1.872, 22.88], [1.572, 8.869, 24.269], [4.158, 0.12, 23.17], [2.658, 5.357, 18.3], [9.405, 3.622, 23.17], [6.326, 6.039, 20.797], [5.57, 5.366, 22.687], [0.431, 10.31, 17.104], [5.929, 0.792, 15.822], [6.902, 1.784, 19.94], [7.971, 7.118, 24.695], [2.719, 0.119, 24.694], [3.043, 5.37, 22.882], [9.931, 8.239, 18.859], [0.278, 7.122, 24.641], [2.239, 2.79, 16.844], [5.529, 3.619, 24.645], [0.321, 8.868, 22.684], [2.72, 3.619, 24.697], [1.571, 5.369, 24.269], [7.97, 0.119, 24.693], [6.824, 8.868, 24.27], [4.111, 0.174, 21.068], [1.572, 1.867, 24.269], [9.328, 7.055, 21.095], [0.32, 5.37, 22.683], [2.481, 7.672, 15.097], [1.506, 3.32, 18.656], [5.35, 5.382, 19.168], [3.042, 1.871, 22.881], [8.294, 8.869, 22.88], [8.291, 5.37, 22.879], [8.576, 8.761, 20.278], [0.182, 1.931, 19.094], [8.014, 8.469, 15.666], [9.664, 5.614, 14.814], [7.97, 3.621, 24.697], [5.57, 1.861, 22.687], [1.926, 9.238, 16.266], [0.319, 1.861, 22.685], [3.269, 5.333, 20.243], [4.328, 6.866, 21.01], [6.822, 1.868, 24.271], [3.953, 1.76, 17.219], [1.172, 6.796, 18.23], [9.314, 9.241, 17.126], [-0.159, 5.336, 20.568], [6.922, 4.386, 18.188], [4.157, 3.621, 23.173], [4.91, 1.769, 20.382], [2.72, 7.119, 24.695], [5.57, 8.867, 22.687], [1.632, 4.128, 20.526], [9.408, 0.12, 23.168], [6.822, 5.369, 24.271], [3.042, 8.87, 22.88], [0.279, 3.621, 24.639], [4.157, 7.121, 23.17], [5.53, 0.121, 24.643], [0.278, 0.12, 24.641], [7.253, 5.703, 16.778], [8.947, 1.974, 20.092], [8.426, 0.519, 16.271], [9.408, 7.12, 23.168], [3.744, 0.463, 13.471], [7.894, 9.865, 18.54], [5.144, 8.348, 18.167], [2.321, 2.578, 13.815], [0.08, 2.206, 15.396], [4.275, 2.032, 9.786], [6.981, 1.175, 17.658], [4.352, 3.692, 21.024], [7.31, 0.018, 14.535], [1.459, 6.704, 20.22], [6.21, 9.15, 13.469], [-0.023, 8.151, 13.571], [9.259, 0.098, 20.927], [0.928, 6.642, 14.43], [0.738, 10.181, 12.051], [1.651, 9.97, 20.354], [7.962, 6.525, 15.153], [6.836, 7.83, 20.167], [5.13, 0.563, 18.482], [2.456, 8.371, 18.062]]}, "run_times": ["melt and quench of 2 cells with the learned potential PET-MAD, 64 runs (164 atoms): 1,951 to 5,797 s each on 4 vCPUs (AMD EPYC, Intel Xeon).", "r²SCAN relaxation, 128 runs (164 atoms): 260 to 1,866 s each on 16 vCPUs (AMD EPYC, Intel Xeon).", "HSE06 single point, 4 runs (164 atoms): 632 to 1,075 s each on 16 vCPUs (AMD EPYC, Intel Xeon)."]}